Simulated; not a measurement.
{"formula": "Zn2NiWO6", "space_group": "P2_1/c", "property": "electric field gradients and quadrupole couplings", "method": {"name": "r²SCAN+U (U = 2.4 eV on Ni and 3 eV on W)", "program": "our DFT code", "known_error": "In our tests on 74 crystals, none a known magnet or with a U, 83 quadrupole couplings lay typically 10% from the measured ones, but small ones can be far off, and in four salts with nearly degenerate d orbitals Fe's Mössbauer splittings were mostly 1.6 to 3 times too large."}, "notes": ["The gradients are for atoms at rest. Vzz is the tensor's principal value of largest size. A coupling is the size of eQVzz/h, for the isotope's tabulated quadrupole moment Q (Stone, IAEA, INDC(NDS)-0833, 2021). A site's number counts its element's sites in the structure's order.", "Spin–orbit coupling is left out, which can move the gradients at and beside W. In our tests it moved some heavy elements' by next to nothing, and Bi's in Bi₂Se₃ by over half.", "The gradient at Ni is less sure than the known error says. In our repeats of gradients over 0.3 × 10²¹ V/m² that passed our other checks, our DFT code's and VASP's sizes differed by over a quarter at 17 of 48 sites of Ni and 12 of 44 of Ir, against 4% of all others.", "We haven't compared a gradient at W with measurement, so the known error doesn't cover it.", "The gradients are those of the magnetic state, whose order, uneven filling of the orbitals or slight distortion can give a site a gradient or an asymmetry that the structure's symmetry forbids. Where it makes a site's atoms differ, the largest is given. An NQR line leaves out the hyperfine field of that order, which would split it.", "The remaining notes are on the crystal's structure and ground state.", "In our tests on oxides of divalent Mn or Ni, the gap in r²SCAN with a U was mostly too narrow, by up to 1.8 eV.", "r²SCAN+U can choose the wrong magnetic order, or give one to a crystal that really has none."], "values": {"sites": {"Zn": {"Vzz_1e21_V_per_m2": -4.48, "asymmetry": 0.36, "Vzz_axis": "at 40° to its shortest bond (to O)", "isotope": "67Zn", "quadrupole_coupling_size_MHz": 13.2, "highest_NQR_line_MHz": 3.87}, "Ni": {"Vzz_1e21_V_per_m2": -4.82, "asymmetry": 0.14, "isotope": "61Ni", "quadrupole_coupling_size_MHz": 18.9, "highest_NQR_line_MHz": 9.48}, "W": {"Vzz_1e21_V_per_m2": 23.9, "asymmetry": 0.3}, "O1": {"Vzz_1e21_V_per_m2": -3.09, "asymmetry": 0.12, "isotope": "17O", "quadrupole_coupling_size_MHz": 1.91, "highest_NQR_line_MHz": 0.572}, "O2": {"Vzz_1e21_V_per_m2": -2.57, "asymmetry": 0.19, "isotope": "17O", "quadrupole_coupling_size_MHz": 1.59, "highest_NQR_line_MHz": 0.473}, "O3": {"Vzz_1e21_V_per_m2": -3.15, "asymmetry": 0.55, "isotope": "17O", "quadrupole_coupling_size_MHz": 1.95, "highest_NQR_line_MHz": 0.556}}}, "structure": {"cell": {"a": 5.164, "b": 5.19, "c": 9.149, "beta": 123.45}, "sites": [["Zn", "4e", 0.2331, 0.0324, 0.7426], ["Ni", "2a", 0, 0, 0], ["W", "2d", 0.5, 0, 0.5], ["O", "4e", 0.1456, 0.0846, 0.2624], ["O", "4e", 0.236, 0.6687, 0.0545], ["O", "4e", 0.4218, 0.1869, 0.0777]], "relaxed_in": "r²SCAN+U (U = 2.4 eV on Ni and 3 eV on W)", "starting_structure": "a calculated one from the Materials Project"}, "ground_state": {"method": "r²SCAN+U", "program": "our DFT code", "energy_above_hull_meV_per_atom": 87, "magnetic_order": "antiferromagnetic"}, "run_times": {"this_property": ["Our DFT code, r²SCAN+U single point with electric field gradients (40 atoms, 96 k-points, spin-polarised): 63 s on 16 vCPUs (AMD EPYC)."]}}